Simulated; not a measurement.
{"formula": "YScSe3", "space_group": "C2/m", "property": "effective masses", "method": {"name": "r²SCAN+rVV10 without spin–orbit coupling or phonons, as the bare bands' conductivity masses, averaged over each edge's carriers at 300 K", "program": "The DFT code and BoltzTraP2 26.3.1", "known_error": "In our tests against HSE06 with spin–orbit coupling, r²SCAN's mean masses were 8% off for the electrons of 12 semiconductors and 13% off for the holes of nine, which were mostly too light."}, "notes": ["A carrier's mass is the harmonic mean over directions.", "The distance to the next band is the least at one k-point, among the states within 0.1 eV of the edge.", "Coordinates of k are in the reciprocal axes of the conventional cell."], "caution": "The crystal's structure or ground state is in some doubt; see the notes after the results.", "values": {"electron_mass_mₑ": 0.44, "electron_masses_by_direction_mₑ": {"along [10−1]": 0.33, "along [101]": 0.46, "along b": 0.63}, "electron_density_of_states_mass_mₑ": 0.93, "effective_density_of_conduction_states_at_300_K_per_cm3": 2.2e+19, "conduction_bottom_at": "zone-boundary point k = (0.5, 0.5, −0.5)", "distance_to_the_next_conduction_band_eV": 0.5, "hole_mass_mₑ": 0.46, "hole_masses_by_direction_mₑ": {"at 9° from the normal to the ab plane": 0.25, "at 9° from a": 0.72, "along b": 0.87}, "hole_density_of_states_mass_mₑ": 0.5, "effective_density_of_valence_states_at_300_K_per_cm3": 9e+18, "valence_top_at": "Γ", "distance_to_the_next_valence_band_eV": 0.14}, "structure": {"cell": {"a": 6.822, "b": 12.063, "c": 6.68, "beta": 109.79}, "sites": [["Y", "4g", 0, 0.3318, 0], ["Sc", "2a", 0, 0, 0], ["Sc", "2d", 0, 0.5, 0.5], ["Se", "4i", 0.25, 0, 0.743], ["Se", "8j", 0.244, 0.156, 0.2535]], "relaxed_in": "r²SCAN+rVV10", "starting_structure": "a calculated one from the Alexandria database"}, "ground_state": {"method": "r²SCAN+rVV10", "program": "dft", "energy_above_hull_meV_per_atom": 25, "magnetic_order": "none"}, "notes_on_the_results": {"notes": ["The remaining notes are on the crystal's structure and ground state.", "At its size, the gap in r²SCAN+rVV10 is typically 20 to 40% too narrow, by our tests, and can be under half the real one."]}, "run_times": {"this_property": ["r²SCAN+rVV10 single point with band energies, 5 runs (10 atoms, 96 k-points): from 11 s (bands at 68 k-points) to 22 s (bands at 320 k-points) on 16 vCPUs (AMD EPYC), summing to 76 s.", "BoltzTraP2, band interpolation and Boltzmann transport (10 atoms, 5 bands, 556 irreducible k-points): 5 s on 4 vCPUs (AMD EPYC).", "Together these used 21 vCPU-minutes."]}}